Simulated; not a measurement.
{"formula": "Y8In", "space_group": "I4/mmm", "property": "electric field gradients and quadrupole couplings", "method": {"name": "r²SCAN", "program": "dft", "known_error": "In our tests on 74 crystals, none a known magnet or with a U, 83 quadrupole couplings lay typically 10% from the measured ones, but small ones can be far off, and in four salts with nearly degenerate d orbitals Fe's Mössbauer splittings were mostly 1.6 to 3 times too large."}, "notes": ["The gradients are for atoms at rest. Vzz is the tensor's principal value of largest size. A coupling is the size of eQVzz/h, for the isotope's tabulated quadrupole moment Q (Stone, IAEA, INDC(NDS)-0833, 2021). A site's number counts its element's sites in the structure's order.", "Spin–orbit coupling is left out, which can move the gradients at and beside In. In our tests it moved some heavy elements' by next to nothing, and Bi's in Bi₂Se₃ by over half.", "The gradients are those of the magnetic state, whose order, uneven filling of the orbitals or slight distortion can give a site a gradient or an asymmetry that the structure's symmetry forbids. Where it makes a site's atoms differ, the largest is given. An NQR line leaves out the hyperfine field of that order, which would split it.", "The remaining notes are on the crystal's structure and ground state.", "r²SCAN can give a metal moments that are too large, or that the real one lacks, and can choose the wrong order."], "caution": "Some of these results are doubtful; see the notes after them.", "structure": {"cell": {"a": 12.095, "c": 3.924}, "sites": [["Y", "8h", 0.34, 0.34, 0], ["Y", "8i", 0.3366, 0, 0], ["In", "2a", 0, 0, 0]], "relaxed_in": "r²SCAN", "starting_structure": "a calculated one from the Alexandria database"}, "values": {"sites": {"Y1": {"Vzz_1e21_V_per_m2": 2.8, "asymmetry": 0.3}, "Y2": {"Vzz_1e21_V_per_m2": 1.37, "asymmetry": 0.02}, "In": {"Vzz_1e21_V_per_m2": 6.24, "asymmetry": 0.0, "Vzz_axis": "along c", "isotope": "115In", "quadrupole_coupling_size_MHz": 117, "highest_NQR_line_MHz": 19.4}}}, "ground_state": {"method": "r²SCAN", "program": "dft", "energy_above_hull_meV_per_atom": 96, "magnetic_order": "antiferromagnetic"}, "notes_on_the_results": {"notes": ["By Löwdin's projections, In's p orbital along the axis of Vzz holds 0.78 electrons, and the two across it 0.95 each on average. These counts move charge from anions to cations, so they compare only between sites with like neighbours, and to about 0.03 electron. In our tests an imbalance of under 0.2 electron followed the gradient poorly.", "At Y1 and Y2, a coarser mesh of k-points may change the gradient by up to a quarter, or by 0.04 × 10²¹ V/m² where it is small.", "The remaining notes are on the crystal's structure and ground state.", "Started from a learned potential's guess instead, DFT relaxes the crystal into another form, with space group I4/mmm and 31.85 Å³ per atom, which is 10 meV per atom lower, and which the energy above the hull doesn't count."]}, "run_times": {"this_property": ["r²SCAN single point with electric field gradients, 2 runs (9 atoms, spin-polarised): 67 s (648 k-points) and 3.2 min (1,536 k-points) on 16 vCPUs (Intel Xeon).", "r²SCAN single point (9 atoms, 375 k-points, spin-polarised): 54 s on 16 vCPUs (AMD EPYC).", "Together these used 83 vCPU-minutes."]}}